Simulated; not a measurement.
{"formula": "Nb6RuZn", "space_group": "Pm-3", "property": "Mössbauer parameters", "of": {"nucleus": "99Ru"}, "method": {"name": "r²SCAN", "program": "dft", "known_error": "In our tests its isomer shifts missed 11 measured ones by 0.06 mm/s on average, of a range of 1.9."}, "notes": ["The parameters are for atoms at rest. Velocities are for the γ ray of 89.4 keV.", "The isomer shift is against Ru metal, from the density at the nucleus by a straight line that is fitted to the measured shifts of 11 sites. Four of those are complex ions, which we calculated in salts of our own choice."], "values": {"sites": {"Ru": {"isomer_shift_mm_per_s": 0.18, "quadrupole_coupling_mm_per_s": 0}}}, "structure": {"cell": {"a": 5.141}, "sites": [["Nb", "6f", 0.2455, 0, 0.5], ["Ru", "1a", 0, 0, 0], ["Zn", "1b", 0.5, 0.5, 0.5]], "relaxed_in": "r²SCAN", "starting_structure": "a calculated one, made by putting other elements into a structure from the Materials Project or the Crystallography Open Database and relaxing it with the learned potential PET-OMat"}, "ground_state": {"method": "r²SCAN", "program": "dft", "energy_above_hull_meV_per_atom": 12, "magnetic_order": "none"}, "notes_on_the_results": {"notes": ["By Löwdin's projections, Ru's d orbitals hold 7.23 electrons. These counts move charge from anions to cations, so they compare only between sites with like neighbours, and to about 0.03 electron."]}, "run_times": {"this_property": ["r²SCAN single point with electric field gradients (8 atoms, 2,916 k-points): 9 s on 16 vCPUs (Intel Xeon).", "r²SCAN single point with electric field gradients (8 atoms, 1,372 k-points): 14 s on 4 vCPUs (Intel Xeon).", "r²SCAN single point (8 atoms, 686 k-points): 13 s on 4 vCPUs (Intel Xeon).", "Together these used 4.2 vCPU-minutes."]}}